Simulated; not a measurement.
{"material": "amorphous Ta₄₄Hf₃₂Y₂₄ oxide", "nominal_atomic_percent": {"Hf": 10.32, "O": 67.74, "Ta": 14.19, "Y": 7.74}, "how_its_cells_were_made": "The learned potential PET-MAD-S 1.6 cooled 6 melts of about 100 atoms (starting temperature 4300 to 4500 K) at 95 to 99 K/ps, with its pressure corrected to DFT's, to 45% of their starting temperature, and then to 300 K in a few ps. VASP, in r²SCAN+rVV10 without spin, then relaxed each glass's atoms and volume at 0 K. Springs kept the hot anions from pairing. So fast a quench leaves more disorder than a real glass has, and the composition may really crystallise or unmix.", "cells": 6, "density": {"method": "The volume that VASP's r²SCAN+rVV10 gave after the learned potential's quench.", "known_error": "It was 4% from the measured density (root mean square) in 45 oxide glasses and dense films.", "g_per_cm3": 7.95}, "thermal_conductivity": {"method": "Calculated by the harmonic theory of Allen and Feldman, in r²SCAN+rVV10 without spin, by our plane-wave PAW DFT code. That relaxed each cell's atoms again at its volume, to 0.003 eV/Å, and found its force constants by perturbation theory, at 500 eV and Γ. They were interpolated to 4×4×4 wavevectors, with the long-ranged forces of the Born charges. A mode's diffusivity sums its couplings to the others by the heat flux, and we gave that sum's delta function a Gaussian's standard deviation of 1.1 meV, which is four spacings of the lower half of the modes. The modes have Bose–Einstein statistics, and the structure is frozen at every temperature. Anharmonicity, the long free paths of sound waves, any electrons' heat and a film's interfaces are left out.", "known_error": "It usually reads low, and it failed its check on films. For about 55 bulk oxide glasses at room temperature, it gave a median 0.8 of the measured value, and 0.65 to 1.1 for eight in ten. About a quarter of those were measured as diffusivities, which we multiplied by our own heat capacities. For 19 oxide and nitride films the median was 0.8 too, but that range was 0.5 to 1.6, and it predicted the changes between one laboratory's films no better than assuming none. In–Zn and In–Ga–Zn oxides read 0.45 to 0.75, and no oxide of Hf or Zr could be checked. Other temperatures are nearly unchecked, and the cold values can be much lower still, as Si₃N₄'s was at 100 K.", "numerical_tests": "In tests on three to fourteen oxide cells each, other k-points, a higher cutoff or HSE06 moved the value at 300 K by under 2%. Twice the atoms moved Al₂O₃'s by 2%, and SiO₂'s by −1 ± 8%. VASP's force constants, with our own sum, agreed within 3% in two cells.", "cautions": ["Some of these results are doubtful; see the notes after them."], "at_300_k_w_per_m_k": 0.8, "its_standard_error_over_the_cells": 0.01, "by_cell_at_300_k_w_per_m_k": {"1": 0.816, "2": 0.777, "3": 0.799, "4": 0.761, "5": 0.815, "6": 0.835}, "thermal_diffusivity_at_300_k_mm2_per_s": 0.33, "by_temperature_w_per_m_k": {"100 K": 0.41, "150 K": 0.557, "200 K": 0.665, "250 K": 0.744, "300 K": 0.8, "400 K": 0.873, "500 K": 0.913, "600 K": 0.938}, "notes_on_the_results": {"cautions": ["In cells 3 and 6, some interpolated modes away from Γ are imaginary, and are left out."]}}, "minimum_thermal_conductivity": {"method": "Cahill and Pohl's formula, for comparison, with the speeds of sound from Voigt's averages of VASP's r²SCAN+rVV10 elastic constants. For those a learned potential proposed how the ions follow a strain.", "known_error": "For about 75 oxides and nitrides, the value at 300 K was a median 1.0 times the measured one, and 0.7 to 1.6 for eight in ten. Such cells' Young's moduli average about a fifth under the measured ones, so the speeds are probably a tenth low.", "longitudinal_and_transverse_speeds_km_per_s": [4.6, 2.33], "at_300_k_w_per_m_k": 0.85, "at_high_temperature_w_per_m_k": 0.94}, "thermodynamics": {"method": "Our harmonic sums over the same r²SCAN+rVV10 modes of our DFT code, at constant volume.", "known_error": "They weren't checked against measurements. They leave out anharmonicity, expansion, the glass transition and the configurational entropy.", "heat_capacity_j_per_g_k": {"100 K": 0.132, "150 K": 0.194, "200 K": 0.242, "250 K": 0.278, "300 K": 0.305, "400 K": 0.339, "500 K": 0.359, "600 K": 0.371}, "vibrational_entropy_at_300_k_j_per_k_and_mole_of_atoms": 20.5, "zero_point_energy_mev_per_atom": 68.1}, "vibrations": {"method": "Our sums over the same harmonic r²SCAN+rVV10 modes and Allen–Feldman diffusivities of our DFT code, with the cells pooled. A participation ratio is 1 where all atoms share a mode's energy equally.", "known_error": "They weren't checked against measurements. In four cells of various glasses, VASP's wavenumbers agreed within about 5 cm⁻¹ (root mean square). So small a cell describes the lowest band poorly, and overstates a localised mode's participation ratio.", "columns": ["per cent of the modes", "their mean diffusivity in mm²/s", "per cent of the conductivity at 300 K", "their mean participation ratio at Γ", "per cent of the infrared intensity at Γ, by the Born charges of every cell"], "by_wavenumber_per_cm": {"0 to 50": [2.1, 0.792, 6.6, 0.2, 0.1], "50 to 100": [8.5, 0.467, 15.6, 0.26, 1.0], "100 to 150": [9.9, 0.39, 15.0, 0.29, 2.1], "150 to 200": [9.2, 0.334, 11.6, 0.34, 3.7], "200 to 250": [8.7, 0.282, 8.9, 0.36, 6.1], "250 to 300": [7.5, 0.272, 7.1, 0.37, 9.8], "300 to 350": [6.9, 0.296, 6.7, 0.35, 11.9], "350 to 400": [6.9, 0.282, 6.0, 0.34, 10.2], "400 to 450": [6.8, 0.272, 5.3, 0.32, 9.6], "450 to 500": [5.7, 0.261, 4.0, 0.27, 8.1], "500 to 550": [5.2, 0.257, 3.2, 0.24, 7.8], "550 to 600": [4.7, 0.279, 2.9, 0.24, 7.9], "600 to 650": [4.6, 0.269, 2.5, 0.24, 6.9], "650 to 700": [3.5, 0.282, 1.7, 0.21, 5.7], "700 to 750": [2.5, 0.299, 1.2, 0.21, 2.7], "750 to 800": [2.3, 0.282, 0.9, 0.22, 2.1], "800 to 850": [2.2, 0.168, 0.5, 0.13, 1.4], "850 to 900": [1.9, 0.116, 0.2, 0.09, 1.6], "900 to 950": [0.9, 0.07, 0.1, 0.05, 0.9], "950 to 1000": [0.2, 0.019, 0.0, 0.03, 0.2]}}, "dielectric_response": {"method": "Perturbation theory in r²SCAN+rVV10 by our DFT code, on a shifted 2×2×2 mesh, with the ions' part from the harmonic modes at Γ. One soft mode can dominate that part in a cell, so these are medians over every cell.", "known_error": "These weren't themselves checked against measurements. In 356 oxide cells both constants were a median 2% above those of a method in VASP, whose static constant erred by about 25% against measured oxides. That one was 1.6 to 1.8 times too high for five of nine films with much La or Zr, and only 0.4 to 0.6 of the four highest measured constants, those of Nb₂O₅, SrTa₂O₆, LaLuO₃ and a bismuth borate.", "electronic_dielectric_constant": 4.38, "static_dielectric_constant": 21.1, "mean_born_charges_e": {"Hf": 5.15, "O": -2.47, "Ta": 5.82, "Y": 4.06}}, "run_times": ["r²SCAN+rVV10 relaxation, perturbation theory with a field and Allen–Feldman sums in our DFT code, 6 runs (99 to 103 atoms): 599 to 709 s each on 16 vCPUs (AMD EPYC)."]}